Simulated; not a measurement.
{"formula": "LaAg3Al2", "space_group": "P6/mmm", "property": "phonon spectrum", "method": {"name": "harmonic phonons by finite displacements in r²SCAN", "program": "Our DFT code for the forces and phonopy 4.13 for the interpolation, with our own scripts for the force constants and sums", "known_error": "In our tests of r²SCAN, 11 of 136 crystals with a measured structure had an imaginary mode, and in 7 crystals whose lowest mode was at 20i to 73i cm⁻¹, VASP's lay within 9 cm⁻¹ of it."}, "notes": ["The force constants are from frozen waves at 6 distinct wavevectors, on a superlattice that is at least 11 Å across. The softest waves were calculated again with more k-points.", "The electrons are smeared by 0.15 eV, which weakens any anomaly that comes from the Fermi surface.", "The zone's boundary is listed only where a wave doubles the cell.", "In a metal an imaginary mode can depend on the functional: in our test on a compound without moments, one of about 70i cm⁻¹ in r²SCAN was a real 75 in PBEsol.", "The k-points can move a metal's low modes far: in our tests a denser mesh raised one by half in one metal, and made a large imaginary one real in another.", "The dispersion's lines are in the reciprocal axes of the conventional cell, and run from Γ up to the wave that doubles the primitive cell. A point with * is interpolated, which is least sure for the lowest branches, and can make a real mode imaginary.", "A negative frequency is an imaginary one.", "Wavevectors q are in the reciprocal axes of the conventional cell.", "The remaining notes are on the crystal's structure and ground state.", "A real form can lie above another if it is made at high pressure or temperature. DFT can also misrank two forms, as r²SCAN puts rutile above anatase, and hcp Co above bcc."], "caution": "Some of these results are doubtful; see the notes after them.", "structure": {"cell": {"a": 5.754, "c": 4.239}, "sites": [["La", "1a", 0, 0, 0], ["Ag", "3g", 0.5, 0, 0.5], ["Al", "2c", "1/3", "2/3", 0]], "relaxed_in": "r²SCAN", "starting_structure": "a calculated one from the Materials Project"}, "values": {"has_imaginary_modes": true, "most_imaginary_frequency_cm-1": -17, "most_imaginary_at": "q = (1/2, 0, 1/4)", "highest_frequency_cm-1": 288, "optical_frequencies_at_gamma_cm-1": [39, 64, 97, 97, 97, 97, 129, 129, 191, 193, 193, 220, 220, 271, 272], "frequencies_at_zone_boundary_cm-1": {"L": [29, 58, 76, 77, 86, 87, 95, 97, 107, 115, 123, 146, 204, 213, 216, 228, 278, 280], "M": [32, 54, 56, 60, 80, 81, 95, 95, 97, 104, 135, 162, 200, 202, 202, 211, 272, 273], "A": [57, 70, 70, 71, 71, 88, 89, 89, 123, 136, 136, 155, 207, 207, 218, 218, 279, 288]}, "dispersion_cm-1": {"(ζ, 0, 0)": {"ζ = 0": [0, 0, 0, 39, 64, 97, 97, 97, 97, 129, 129, 191, 193, 193, 220, 220, 271, 272], "ζ = 1/8*": [12, 19, 33, 42, 63, 93, 95, 96, 96, 126, 128, 188, 194, 195, 218, 219, 271, 272], "ζ = 1/4*": [22, 37, 49, 63, 64, 84, 91, 95, 96, 119, 127, 180, 197, 198, 211, 216, 272, 272], "ζ = 3/8*": [29, 50, 56, 60, 79, 85, 87, 95, 96, 110, 130, 170, 200, 201, 204, 213, 272, 273], "ζ = 1/2": [32, 54, 56, 60, 80, 81, 95, 95, 97, 104, 135, 162, 200, 202, 202, 211, 272, 273]}, "(ζ, ζ, 0)": {"ζ = 0": [0, 0, 0, 39, 64, 97, 97, 97, 97, 129, 129, 191, 193, 193, 220, 220, 271, 272], "ζ = 1/6*": [29, 41, 51, 62, 73, 82, 89, 93, 96, 116, 128, 178, 199, 199, 208, 216, 272, 272], "ζ = 1/4*": [46, 54, 61, 63, 77, 81, 84, 95, 96, 105, 137, 165, 196, 200, 204, 212, 272, 273], "ζ = 1/3*": [56, 62, 62, 72, 72, 76, 76, 95, 99, 100, 152, 152, 190, 201, 209, 209, 273, 273], "ζ = 1/2": [32, 54, 56, 60, 80, 81, 95, 95, 97, 104, 135, 162, 200, 202, 202, 211, 272, 273]}, "(0, 0, ζ)": {"ζ = 0": [0, 0, 0, 39, 64, 97, 97, 97, 97, 129, 129, 191, 193, 193, 220, 220, 271, 272], "ζ = 1/8*": [25, 25, 41, 59, 62, 89, 89, 96, 96, 129, 129, 184, 199, 199, 219, 219, 271, 273], "ζ = 1/4": [46, 46, 59, 68, 78, 78, 94, 94, 94, 131, 131, 169, 209, 209, 215, 215, 271, 278], "ζ = 3/8*": [57, 63, 63, 72, 72, 83, 91, 91, 116, 134, 134, 158, 210, 210, 216, 216, 276, 285], "ζ = 1/2": [57, 70, 70, 71, 71, 88, 89, 89, 123, 136, 136, 155, 207, 207, 218, 218, 279, 288]}}, "density_of_states": {"bin_width_cm-1": 20, "percent_of_modes": [0, 3, 9, 16, 19, 6, 7, 3, 2, 2, 18, 3, 0, 10, 1], "percent_imaginary": 0.1}, "mean_frequency_cm-1": null, "zero_point_energy_meV_per_atom": null, "vibrational_entropy_J_per_K_mol_atoms": null, "isochoric_heat_capacity_J_per_K_mol_atoms": null}, "ground_state": {"method": "r²SCAN", "program": "our DFT code", "energy_above_hull_meV_per_atom": 85, "magnetic_order": "none"}, "notes_on_the_results": {"notes": ["There are imaginary modes at 1 of the 6 wavevectors that were calculated. The lowest calculated mode is 17i cm⁻¹ at q = (1/2, 0, 1/4). It has 56% of its kinetic energy on La, 23% on Al and 21% on Ag. So the crystal, as calculated, would probably distort at 0 K, unless zero-point motion prevents it. Heat can make such a structure stable, which harmonic phonons can't show.", "The sums over the modes don't count as values, since they need every mode to be real. With every imaginary mode taken as a real one of the same size, the sums over the zone give a mean frequency of 137 cm⁻¹, a zero-point energy of 25.5 meV per atom, and at 298 K an entropy of 39.9 and a heat capacity of 23.8 J/(K·mol of atoms). The lowest gap in the spectrum runs from 228 to 271 cm⁻¹.", "The remaining notes are on the crystal's structure and ground state.", "The crystal lies 85 meV per atom above another structure of this formula, one from the Materials Project in space group Cmmm."]}, "run_times": {"this_property": ["Our DFT code, r²SCAN single point, 2 runs (6 atoms): 9 s (1,200 k-points) and 15 s (2,304 k-points) on 4 vCPUs (AMD EPYC).", "Our DFT code, r²SCAN single point, 30 runs: from 20 s (6 atoms, 1,200 k-points) to 7.6 min (24 atoms, 576 k-points) on 16 vCPUs, summing to 60 min.", "phonopy, phonon spectrum and thermal properties from given force constants (6 atoms): 2 s on 4 vCPUs (AMD EPYC).", "phonopy, phonon density of states from given force constants (6 atoms): 2 s on 4 vCPUs (AMD EPYC).", "phonopy, phonon dispersion from given force constants (6 atoms): 2 s on 4 vCPUs (AMD EPYC).", "Together these used 16 vCPU-hours."]}}